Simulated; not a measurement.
{"formula": "CoZr6Cl15", "space_group": "Im-3m", "property": "lattice thermal conductivity", "of": {"temperature_K": 600}, "method": {"name": "the phonons' Boltzmann equation with three-phonon, four-phonon and isotope scattering, and wave-like tunnelling between branches, on forces from r²SCAN", "program": "The DFT code, phono3py 4.13 and FourPhonon 1.3, with our own scripts for the force constants and the isotopes' scattering", "known_error": "In our test of r²SCAN near 300 K on 7 crystals with such strongly damped phonons, it was typically a factor of 1.4 from the measured value, and mostly too low. Our tests used an earlier version of our scripts."}, "notes": ["The crystal is taken as perfectly ordered, and any mixing of its elements on one kind of site, as in a solid solution, would usually lower the conductivity, and greatly if their masses differ widely.", "The conductivity is a mean over directions, for the perfect lattice as it is at 0 K, whether or not that survives to this temperature.", "The force constants were fitted to the forces in 32 randomly displaced supercells, with Born charges found by perturbation theory with r²SCAN.", "The strongest bonds set the cubic forces' share, which says little of a loosely held atom.", "The carriers' medians are weighted by the heat that each mode carries, and that of the free path needn't be the product of the other two. These medians follow whichever modes still carry the heat, so more scattering can raise them.", "Branches are counted from the lowest at each wavevector.", "The phonons' mesh has 343 wavevectors, and a listed mode's share of the heat is that of all its equivalent wavevectors together. The modes nearest Γ also stand for the longer waves that the mesh misses, so their shares, and those of the lowest frequencies, depend on the mesh. The four-phonon rates are sampled at random, so the lifetime and share of a mode that is scattered mostly that way can be far off.", "Tunnelling between branches is in the conductivity, and is left out of the shares of the heat and of the medians.", "An element's sites are numbered in the order in which the structure lists them.", "Wavevectors q are in the reciprocal axes of the conventional cell.", "The remaining notes are on the crystal's structure and ground state.", "The gap of a halide in r²SCAN is typically 25 to 35% too narrow, by our tests."], "caution": "Some of these results are doubtful; see the notes after them.", "structure": {"cell": {"a": 10.266}, "sites": [["Co", "2a", 0, 0, 0], ["Zr", "12e", 0.2392, 0, 0], ["Cl", "6b", 0, 0.5, 0.5], ["Cl", "24h", 0, 0.2476, 0.2476]], "relaxed_in": "r²SCAN", "starting_structure": "a calculated one from the Materials Project"}, "values": {"conductivity_W_per_m_K": 0.84, "isotopically_pure_conductivity_W_per_m_K": 0.85, "conductivity_in_100_nm_grains_W_per_m_K": 0.69, "frequency_below_which_heat_is_carried_in_100_nm_grains_cm-1": {"50%": 34, "90%": 166}, "percent_of_heat_by_the_lowest_three_branches_in_100_nm_grains": 75, "lattice_thermal_diffusivity_mm2_per_s": 0.51, "isochoric_heat_capacity_MJ_per_m3_K": 1.65, "heat_carriers": {"median_free_path_nm": 21, "median_speed_km_per_s": 2.1, "median_lifetime_ps": 8.6, "percent_of_heat_capacity_that_carries_half_the_heat": 0.49}, "frequency_below_which_heat_is_carried_cm-1": {"50%": 28, "90%": 160}, "percent_of_heat_by_frequency_cm-1": {"0 to 20": 21, "20 to 40": 48, "40 to 60": 15, "60 to 80": 0, "80 to 100": 1, "100 to 120": 1, "120 to 140": 2, "140 to 160": 2, "160 to 180": 6, "over 180": 4}, "percent_of_heat_by_branch": {"1": 27, "2": 25, "3": 28, "4": 1, "5": 1, "6": 2, "7 to 66": 15}, "modes_that_carry_the_most_heat": [{"branch": 3, "at": "q = (1/7, 1/7, 0)", "equivalent_wavevectors": 12, "frequency_cm-1": 26, "speed_km_per_s": 3.8, "lifetime_ps": 17, "percent_of_heat": 18.4}, {"branch": 2, "at": "q = (1/7, 1/7, 0)", "equivalent_wavevectors": 12, "frequency_cm-1": 19, "speed_km_per_s": 2.7, "lifetime_ps": 21, "percent_of_heat": 11.2}, {"branch": 1, "at": "q = (1/7, 1/7, 0)", "equivalent_wavevectors": 12, "frequency_cm-1": 14, "speed_km_per_s": 2.1, "lifetime_ps": 19, "percent_of_heat": 6.1}, {"branch": 1, "at": "q = (2/7, 1/7, 1/7)", "equivalent_wavevectors": 24, "frequency_cm-1": 27, "speed_km_per_s": 2.3, "lifetime_ps": 9.8, "percent_of_heat": 5.7}, {"branch": 3, "at": "q = (2/7, 1/7, 1/7)", "equivalent_wavevectors": 24, "frequency_cm-1": 43, "speed_km_per_s": 3.0, "lifetime_ps": 4.9, "percent_of_heat": 5.0}, {"branch": 2, "at": "q = (2/7, 1/7, 1/7)", "equivalent_wavevectors": 24, "frequency_cm-1": 28, "speed_km_per_s": 2.3, "lifetime_ps": 8.0, "percent_of_heat": 4.5}, {"branch": 1, "at": "q = (3/7, 1/7, 0)", "equivalent_wavevectors": 24, "frequency_cm-1": 30, "speed_km_per_s": 1.7, "lifetime_ps": 13, "percent_of_heat": 3.8}, {"branch": 1, "at": "q = (3/7, 2/7, 1/7)", "equivalent_wavevectors": 48, "frequency_cm-1": 37, "speed_km_per_s": 1.9, "lifetime_ps": 5.1, "percent_of_heat": 3.6}], "heat_capacity_weighted_anharmonic_linewidth_percent_of_frequency": 6.0, "that_linewidth_without_four_phonon_scattering_percent": 3.4, "cubic_forces_at_classical_thermal_displacements_percent_of_harmonic": 26, "four_phonon_percent_of_heat_carrying_phonons_scattering": 17, "tunnelling_percent_of_conductivity": 22}, "ground_state": {"method": "r²SCAN", "program": "dft", "energy_above_hull_meV_per_atom": 0, "magnetic_order": "none"}, "notes_on_the_results": {"notes": ["The isotopes' scattering is by Tamura's formula, with each atom's density of modes from our own sum over 15,151 wavevectors, in place of phono3py's widths. The Boltzmann equation's time includes two further solutions that were made as checks.", "The conductivity may not be converged, since in the relaxation-time approximation it changes by 10% between a coarser mesh of phonons and this one.", "The conductivity would be 18% higher without four-phonon scattering, and 1% higher in the relaxation-time approximation.", "Our own correction for the longest sound waves, which phono3py's mesh samples poorly, gives 15% of the conductivity.", "The grains' walls are taken to scatter every phonon. The conductivity in grains includes 0.19 W/(m K) of tunnelling, which was calculated again with the walls' scattering added to the modes' widths.", "Tunnelling isn't calculated again for the mean values without four-phonon scattering and with one isotope of each element, but is held at 0.19 W/(m K).", "By the fitted force constants, the lowest optical mode at Γ is 58 cm⁻¹, with 62% of its kinetic energy on Cl (62% on Cl2) and 38% on Zr; and the lowest mode of the waves that double the cell, at N, is 39 cm⁻¹, moving the atoms mostly across the wavevector, with 54% of its kinetic energy on Zr and 40% on Cl (36% on Cl2). Under 40 cm⁻¹ the fit can be off by tens of cm⁻¹, and can hide a weak instability. A mode can be low because its atoms are heavy, so these shares needn't show which atom is held most loosely.", "At 600 K its phonons are strongly damped. Heat then also shifts their frequencies, which is left out, and can change the value by a third or more.", "A separate calculation of its harmonic spectrum, by frozen waves, found no imaginary mode at its own wavevectors."]}, "run_times": {"this_property": ["Drawing of randomly displaced supercells: 1 s on 4 vCPUs (Intel Xeon).", "r²SCAN single point, 36 runs: from 13 s (66 atoms, 4 k-points) to 1.8 min (110 atoms, 12 k-points) on 16 vCPUs (AMD EPYC), summing to 17 min.", "r²SCAN DFPT permittivity and Born charges with their ground state (22 atoms, 4×4×4 k-mesh, further k-points of its own for the field's response): 20 s on 16 vCPUs (AMD EPYC).", "phono3py and FourPhonon, phonon Boltzmann transport with three-phonon scattering and randomly sampled four-phonon processes, after a fit of force constants to given forces (22 atoms, 343 three-phonon q-points): 2.5 min on 16 vCPUs (AMD EPYC).", "Together these used 5.4 vCPU-hours."]}}